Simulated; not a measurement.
{"formula": "Sc2ZrCu4Ge4", "space_group": "Immm", "property": "plasma frequency and Fermi velocity", "method": {"name": "r²SCAN", "program": "The DFT code and BoltzTraP2 26.3.1", "known_error": "In our tests on 28 metals, its plasma frequencies missed the measured ones by 13% in the median and were mostly too high, most of all in the magnets Fe and FeSn, at 1.7 and 2.6 times the measured."}, "notes": ["BoltzTraP2 interpolated the bands from 1483 irreducible k-points. The sums over the Fermi surface are at 300 K, without spin–orbit coupling. The plasma frequency is Drude's, unscreened. All electrons are taken to have one mean free path λ, which isn't calculated. Correlations that make electrons heavier are left out."], "structure": {"cell": {"a": 4.006, "b": 6.515, "c": 13.215}, "sites": [["Sc", "4i", 0, 0, 0.3737], ["Zr", "2b", 0, 0.5, 0.5], ["Cu", "8l", 0, 0.1922, 0.1718], ["Ge", "4g", 0, 0.3052, 0], ["Ge", "4j", 0.5, 0, 0.2177]], "relaxed_in": "r²SCAN", "starting_structure": "a calculated one from the Open Quantum Materials Database"}, "values": {"plasma_frequency_eV": 3.11, "rms_fermi_velocity_1e5_m_per_s": 4.55, "resistivity_times_mean_free_path_1e-16_ohm_m2": 26.5, "lowest_plasma_frequency_eV": 2.47, "highest_plasma_frequency_eV": 3.49, "resistivity_times_mean_free_path_along_best_axis_1e-16_ohm_m2": 22.9, "resistivity_times_mean_free_path_along_worst_axis_1e-16_ohm_m2": 34.6}, "ground_state": {"method": "r²SCAN", "program": "dft", "energy_above_hull_meV_per_atom": 0, "magnetic_order": "none"}, "notes_on_the_results": {"notes": ["The plasma frequency is 3.49 eV along b, 3.29 along a and 2.47 along c, with a root mean square of 3.11. On their own k-mesh, these sums have 0.28 states per eV and atom at the Fermi level.", "The resistivity times λ is 22.9 × 10⁻¹⁶ Ω m² along b, 24.7 along a and 34.6 along c, with a harmonic mean of 26.5."]}, "run_times": {"this_property": ["r²SCAN single point with band energies, 8 runs (11 atoms, 240 k-points): from 10 s (bands at 77 k-points) to 23 s (bands at 320 k-points) on 16 vCPUs (AMD EPYC), summing to 2.5 min.", "BoltzTraP2, band interpolation and Boltzmann transport, 4 runs (11 atoms, 4 bands): from 4 s (77 irreducible k-points) to 16 s (1,483 irreducible k-points) on 4 vCPUs (AMD EPYC), summing to 31 s.", "Together these used 42 vCPU-minutes."]}}